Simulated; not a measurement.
{"formula": "K7SrLu2B15O30", "space_group": "R32", "property": "band gap", "method": {"name": "HSE06, without phonons or spin–orbit coupling, but for the values that name the coupling", "program": "dft"}, "notes": ["The change that spin–orbit coupling makes to the gap is from HSE06 made self-consistent with it.", "Coordinates of k are in the reciprocal axes of the conventional cell."], "structure": {"cell": {"a": 13.036, "c": 15.299}, "sites": [["K", "3a", 0, 0, 0], ["K", "9d", 0.5119, 0, 0], ["K", "9e", 0.537, 0, 0.5], ["Sr", "3b", 0, 0, 0.5], ["Lu", "6c", 0, 0, 0.2747], ["B", "9d", 0.2516, 0, 0], ["B", "18f", 0.0799, 0.5324, 0.2816], ["B", "18f", 0.0978, 0.2266, 0.1343], ["O", "18f", 0.0031, 0.1871, 0.0781], ["O", "18f", 0.0064, 0.5298, 0.2134], ["O", "18f", 0.0361, 0.4388, 0.3392], ["O", "18f", 0.042, 0.8983, 0.6229], ["O", "18f", 0.0608, 0.8987, 0.2007]], "relaxed_in": "r²SCAN", "starting_structure": "a measured one from the Crystallography Open Database"}, "values": {"band_gap_eV": 6.2, "gap_type": "indirect, but nearly direct", "valence_top_at": "zone-boundary point k = (0.5, 0, 0.5)", "conduction_bottom_at": "Γ", "least_direct_gap_eV": 6.22, "least_direct_gap_at": "Γ", "band_gap_with_spin_orbit_eV": 6.18, "gap_type_with_spin_orbit": "direct", "valence_top_with_spin_orbit_at": "Γ", "least_direct_gap_with_spin_orbit_eV": 6.18}, "ground_state": {"method": "r²SCAN", "program": "dft", "energy_above_hull_meV_per_atom": 0, "band_gap_eV": 4.93, "magnetic_order": "none"}, "notes_on_the_results": {"on_the_method": {"known_error": "In our tests on 19 crystals other than halides to which it gave over 6 eV, HSE06 missed the measured gap, mostly an edge of absorption, by 0.65 eV on average, and was usually too narrow."}}, "run_times": {"this_property": ["HSE06 single point with band energies (55 atoms, 2×2×2 k-mesh, bands at 1 k-point): 32 s on 16 vCPUs (AMD EPYC).", "r²SCAN+SOC single point with band energies (55 atoms, 3×3×3 k-mesh, with a search for the band edges over many further k-points): 55 s on 16 vCPUs (AMD EPYC).", "HSE06+SOC single point with band energies (55 atoms, 2×2×2 k-mesh, bands at 1 k-point): 2.5 min on 32 vCPUs (AMD EPYC).", "Together these used 1.7 vCPU-hours."]}}